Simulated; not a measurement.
{"formula": "Cu2V2O7", "space_group": "C2/c", "property": "relaxed structure and formation energy", "method": {"name": "r²SCAN", "program": "dft", "known_error": "On oxides and halides in our tests, it missed measured formation enthalpies by 0.07 eV per atom and volumes by 1% on average. Its competing phases and elements may have used one too. Put on one zero, their energies agreed within 0.13 meV per atom in nine of ten, but about one magnetic run in fifty ended in another state."}, "notes": ["A learned potential took the relaxation's first steps, and DFT finished it. No distortion of lower symmetry was looked for, except any that an order of spins or orbitals brings, so the crystal may be unstable against one.", "The hull is built from a list of measured and predicted phases of these elements, in the same method. Most of those were relaxed by a learned potential and then loosely by DFT, which in a few left the potential's cell as it was.", "In our tests the cohesive energies of 22 transition metals missed by 0.4 eV per atom on average, and a compound carries its elements' errors in proportion.", "A label such as O1 counts that element's sites, in the structure's order.", "The formation energy is relative to fcc Cu, bcc V and O₂ molecules.", "r²SCAN can choose the wrong magnetic order, or give one to a crystal that really has none."], "caution": "Some of these results are doubtful; see the notes after them.", "structure": {"cell": {"a": 7.75, "b": 7.95, "c": 10.088, "beta": 109.86}, "sites": [["Cu", "8f", 0.1889, 0.0714, 0.4855], ["V", "8f", 0.221, 0.2797, 0.7861], ["O", "4e", 0, 0.6304, 0.25], ["O", "8f", 0.1237, 0.0903, 0.1023], ["O", "8f", 0.2256, 0.0951, 0.8628], ["O", "8f", 0.2395, 0.2511, 0.3731]], "relaxed_in": "r²SCAN", "before_relaxation": {"source": "a measured one from the Crystallography Open Database", "space_group": "C2/c", "cell": {"a": 7.689, "b": 8.029, "c": 10.107, "beta": 110.25}, "sites": [["Cu", "8f", 0.1902, 0.0736, 0.4859], ["V", "8f", 0.2246, 0.2775, 0.7872], ["O", "4e", 0, 0.6367, 0.25], ["O", "8f", 0.1232, 0.0888, 0.1035], ["O", "8f", 0.2353, 0.097, 0.867], ["O", "8f", 0.2352, 0.2517, 0.3708]]}}, "values": {"formation_energy_eV_per_atom": -1.888, "energy_above_hull_meV_per_atom": 0, "cohesive_energy_eV_per_atom": 5.25, "band_gap_eV": 1.37, "gap_is_direct": false, "least_direct_gap_eV": 1.46, "density_g_per_cm3": 3.87, "volume_Å3_per_atom": 13.29, "magnetic_order": "antiferromagnetic", "kind_of_order_is_decided_in_this_method": true, "net_moment_μB_per_formula_unit": 0.0, "dimensions_of_bonding": 3, "is_polar": false, "nearest_neighbours_Å": {"V–O": 1.65, "Cu–O": 1.9}, "neighbours": {"Cu": "5 O (4 at 1.90 to 1.95 and 1 at 2.28 Å)", "V": "4 O at 1.65 to 1.78 Å [VO₄ tetrahedron]", "O1": "2 V at 1.78 Å (133° apart)", "O2": "1 V at 1.69 Å and 2 Cu at 1.92 and 2.28 Å", "O3": "1 V at 1.65 Å and 1 Cu at 1.90 Å (V–O–Cu 160°)", "O4": "1 V at 1.75 Å and 2 Cu at 1.95 Å"}, "shortest_distances_of_other_pairs_Å": {"Cu–Cu": 2.98, "Cu–V": 3.17, "V–V": 3.25}, "lowest_mixture_of_other_formulas": [{"formula": "Cu3V2O8", "space_group": "P2_1/c", "share_of_atoms": 0.591, "formation_energy_eV_per_atom": -1.714, "structure_is_from": "the Materials Project"}, {"formula": "CuV2O6", "space_group": "P-1", "share_of_atoms": 0.409, "formation_energy_eV_per_atom": -2.122, "structure_is_from": "the Materials Project"}], "energy_above_that_mixture_meV_per_atom": -7}, "measured": ["Measured at an unlisted temperature: a = 7.689 Å, b = 8.029 Å, c = 10.107 Å and β = 110.25° (Neues Jahrbuch für Mineralogie, Monatshefte, page 41, 1989; COD 9009357). The relaxed volume is 0.1% smaller. In the measured cell, the relaxed fractional coordinates put every atom within 0.08 Å of its measured place.", "The measured optical gap is 1.91 eV, at 0.11 GPa, at room temperature, by optical absorption, on a single crystal, taken here to be of the form with space group C2/c (Turnbull et al., Inorganic Chemistry, 2022).", "The measured magnetic order of its Cu atoms is antiferromagnetic (quoted by Turnbull et al., Inorganic Chemistry, 2022).", "A real order can be non-collinear, or repeat over a longer distance than any of the few arrangements that are calculated.", "Measured: band gap 2.22 eV (powder, diffuse reflectance).", "Measured: band gap 1.91 eV (optical absorption edge).", "Measured: density 3.869 g/cm³ (β (ziesite), calculated from X-ray cell).", "Measured: density 3.86 g/cm³ (β (ziesite), measured specific gravity, synthetic).", "Measured: volume 13.30 Å³/atom (diffraction)."], "notes_on_the_results": {"notes": ["Through its 5 O, Cu shares edges with 2 Cu, and corners with 5 V. Through its 4 O, V shares corners with 5 Cu and 1 V (V–O–V 133°).", "Another structure of this formula, a measured one (COD 9001053) in space group Fdd2, lies 8 meV per atom above the crystal.", "The relaxed crystal is itself among the listed phases, one from the Materials Project, and the Materials Project or the COD lists a sample in its space group.", "The band gap is indirect, from the zone-boundary point k = (0, 1, 0) to a point near k = (0.24, 0, −0.49). The least direct gap lies at a point near k = (0.24, 0, −0.49). Here k is in the reciprocal axes of the conventional cell.", "Without a U, the gap in r²SCAN of a compound with moments on an open d shell can be several times too narrow."]}, "run_times": {"relaxation_and_ground_state": ["The learned potential PET-OMat, first guess at the structure, which DFT may not use (22 atoms): 10 s on 4 vCPUs (Intel Xeon).", "r²SCAN single point, 7 runs: from 11 s (22 atoms, 30 k-points, light settings) to 65 s (22 atoms, 30 k-points, spin-polarised, light settings) on 4 vCPUs, summing to 3.3 min.", "r²SCAN single point, 6 runs (spin-polarised): from 6 s (22 atoms, 48 k-points, light settings) to 19 s (22 atoms, 144 k-points) on 16 vCPUs (AMD EPYC), summing to 78 s.", "r²SCAN single point (22 atoms, 144 k-points, spin-polarised): 4 s on one H100 GPU.", "r²SCAN relaxation (22 atoms, 60 k-points, spin-polarised, 8 steps): 20 s on 16 vCPUs (AMD EPYC).", "r²SCAN relaxation (22 atoms, 30 k-points, spin-polarised, 6 steps): 54 s on 4 vCPUs (Intel Xeon 6975P-C).", "r²SCAN single point with band energies (22 atoms, 144 k-points, bands at 78 k-points, spin-polarised): 34 s on 16 vCPUs (AMD EPYC).", "r²SCAN single point with band energies (22 atoms, 144 k-points, bands at 17 k-points, spin-polarised): 4 s on one H100 GPU.", "Together these used 53 vCPU-minutes and 8 s of an H100."]}}